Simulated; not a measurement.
{"formula": "Ag2ReCl7", "space_group": "C2/c", "property": "Bader charges", "method": {"name": "r²SCAN+rVV10, with Bader's analysis of the density", "program": "our DFT code", "known_error": "In our tests on over 100 crystals, our DFT code's and VASP's mean charges of an element differed by 0.01 e in the median, and by about 0.3 e at most, in perchlorates, where our DFT code's match a calculation with all the electrons."}, "notes": ["Sites are numbered by element in the order of the structure's list, and are given only where an element's atoms differ by 0.05 e or more.", "A Bader charge is not an oxidation state: in a salt it's usually smaller, and in an alloy it also counts how the atoms share the space.", "Our own script averages the atoms' charges, and gives any maximum of the density on a bond between two like atoms of a non-metal or metalloid to those atoms.", "Electrons between the atoms, as in an electride, count as an atom's unless the density has a maximum there.", "The values leave out spin–orbit coupling.", "The remaining notes are on the crystal's structure and ground state.", "Without a U, r²SCAN+rVV10 can turn an insulating oxide or halide with moments into a metal.", "The magnetic orders were compared without spin–orbit coupling, which is strong on Re, and can change which is lowest.", "r²SCAN+rVV10 can give a metal moments that are too large, or that the real one lacks, and can choose the wrong order."], "structure": {"cell": {"a": 11.581, "b": 9.446, "c": 10.591, "beta": 117.16}, "sites": [["Ag", "8f", 0.0989, 0.1632, 0.1321], ["Re", "4e", 0, 0.7839, 0.25], ["Cl", "4e", 0, 0.3035, 0.25], ["Cl", "8f", 0.0907, 0.382, 0.9236], ["Cl", "8f", 0.0995, 0.0316, 0.9224], ["Cl", "8f", 0.1814, 0.2035, 0.7078]], "relaxed_in": "r²SCAN+rVV10", "starting_structure": "a calculated one from the Alexandria database"}, "values": {"mean_charges_e": {"Ag": 0.69, "Re": 1.88, "Cl": -0.47}, "charges_of_unlike_sites_e": {"Cl1": -0.49, "Cl2": -0.43, "Cl3": -0.48, "Cl4": -0.48}, "mean_basin_volumes_Å3": {"Ag": 20.5, "Re": 12.8, "Cl": 27.5}}, "ground_state": {"method": "r²SCAN+rVV10", "program": "our DFT code", "energy_above_hull_meV_per_atom": 61, "magnetic_order": "ferromagnetic"}, "notes_on_the_results": {"notes": ["The basins leave out 4% of the cell, where the density is under 0.001 electrons per bohr³."]}, "run_times": {"this_property": ["Our DFT code, r²SCAN+rVV10 single point with Bader charges (20 atoms, 192 k-points, spin-polarised): 2.5 min on 16 vCPUs (Intel Xeon)."]}}